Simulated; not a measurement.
{"material": "amorphous C₉₀Si₁₀ at 2.632 g/cm³", "family": "covalent amorphous films", "design": {"base": "C", "second": "Si", "second_percent": 10, "third": null, "third_percent": 0, "fourth": null, "fourth_percent": 0, "packing": 83}, "method": "VASP, version 6.6.1. Learned potentials (NEP89, and with Si also a NEP fitted to PBEsol) cool six melts of 100 to 155 atoms at the design's density, with springs that keep H₂, N₂ and O₂ from forming, and with Si also keep O from bonding to C or H. Each melt is cooled at four rates, and PET-MAD anneals the lowest in energy of those with no crystallites or stacked layers, so a design can end amorphous only because it was cooled faster. r²SCAN+rVV10 (PAW, one k-point) relaxes each glass's atoms at 0 K, and gives its stresses under strains of 1.5%, in which the potential proposes how the ions follow. Directions in which it slides are pinned, which can raise a modulus and lower κ, and a cell over 1.6 times as stiff as the median is left out. On four cells, r²SCAN gives the spectrum of independent electrons, whose empty bands are raised by HSE06's shift, and a finite field gives ε∞ and the Born charges, for κ. Where those miss their sum rule by over 0.015 e an atom the field is run again, and one that stays over 0.1 is left out. The index is from that ε∞, with the spectrum's dispersion. A cell has no ε∞ where its r²SCAN gap at the field's one k-point is under 0.25 eV, or where ε∞ differs by over 1.4 times between axes, is over 20, or lies far above its own spectrum's sum. Each cell's numbers of atoms are rounded so that it has an even number of electrons. The random starts are fixed, so a design always gives the same cells, and designs a point or two apart often share some.", "check_against_measurements": {"summary": "Against measurements on deposited films, at their measured densities, this method's mean error, and its root-mean-square error in a change, were: Young's modulus 15% high and 31% (9 cases, and 4 with no value); index 31% high and 76% (10 cases, and 7 with no value); dielectric constant κ 4% low and 23% (13 cases, and 1 with no value). Over amorphous materials of all sorts, they were 1% high and 2% for 50 bond lengths, and 1% high and 13% for 53 coordination numbers. The index did no better than predicting no change. No formation energy or thermal conductivity was compared.", "properties": {"Young's modulus": {"bar": "missed, with an error in a change of 31%, against a bar of 22% and 143% for predicting no change", "least_change_taken_as_resolved": "37%"}, "dielectric constant κ": {"bar": "missed, with an error in a change of 23%, against a bar of 15% and 40% for predicting no change", "least_change_taken_as_resolved": "27%"}, "mean bond length": {"bar": "missed, with an error in a change of 2.7% among films, against a bar of 2% and 22% for predicting no change", "least_change_taken_as_resolved": "4%"}, "mean coordination number": {"bar": "missed, with an error in a change of 13% (15% among films), against a bar of 10% and 69% for predicting no change", "least_change_taken_as_resolved": "17%"}}, "failed": {"refractive index": "an error in a change of 76%, against a bar of 3.5% and 18% for predicting no change"}}, "no_result": "Too few cells gave a relaxed glass. 4 of the 6 melts ended with crystallites or stacked layers, and are left out. Cell 4 gave no response to a field. Its gap in r²SCAN is under 0.25 eV, which is too narrow for a finite field.", "run_times": ["melt and quenches on learned NEPs in LAMMPS, and an anneal on PET-MAD-S 1.6, 6 runs (100 atoms): 4,102 to 4,933 s each on 4 vCPUs (AMD EPYC, Intel Xeon).", "r²SCAN+rVV10 relaxation in VASP, 2 runs (100 atoms): 208 to 392 s each on 16 vCPUs (AMD EPYC).", "a step, with no result: 47 s on 16 vCPUs (AMD EPYC).", "r²SCAN+rVV10 elastic constants in VASP, 2 runs (100 atoms): 537 to 826 s each on 16 vCPUs (AMD EPYC).", "HSE06 levels in VASP (100 atoms): 398 s on 16 vCPUs (AMD EPYC).", "r²SCAN optical spectrum in VASP (100 atoms): 256 s on 16 vCPUs (AMD EPYC)."]}